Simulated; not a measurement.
{"series": "Loss of NMe2 from Nb(NMe2)Z4 as a radical, in the gas", "what_changes": "the ligand Z, which stays", "about": "These values are gathered from the members' own records, and the series may have further members that aren't given here. A pair of members is compared in the methods that have both. The methods disagree on it if two put it in opposite orders, each by more than any stated margin, and it's otherwise too close to tell if one is within that margin. Signs are counted likewise. A percentage is null where the mean size is within the margin. Agreement between methods doesn't show that they're right.", "quantities": [{"quantity": "the reaction's enthalpy at 298 K, in kJ/mol", "methods_and_checks": ["Single points, in Gaussian bases, on PBE0-D3(BJ) structures, with shared vibrational and spin–orbit terms. CCSD(T) is in a triple-zeta basis, with MP2's correction to quadruple zeta. A member may never have been made. The check that follows covers only the members that are marked as within it. On 30 measured transition metals' bond enthalpies (nearly all to F, Cl or methyl, and none of them to Zr or Hf), ωB97M-V is off by a mean of 18 kJ/mol (4.8%), and passes the marks that were set beforehand."], "members": [{"member": "NbF4(NMe2) (Z = F)", "ωB97M-V": 290.5, "PBE0-D3(BJ)": 288.7, "r²SCAN-D4": 297.9, "ωB97M(2)": 307.3, "CCSD(T)": 308.9}, {"member": "NbCl4(NMe2) (Z = Cl)", "ωB97M-V": 229.6, "PBE0-D3(BJ)": 234.0, "r²SCAN-D4": 239.8, "ωB97M(2)": 255.3, "CCSD(T)": 254.6}, {"member": "Nb(NMe2)5 (Z = NMe2, dimethylamido)", "ωB97M-V": 206.8, "PBE0-D3(BJ)": 199.1, "r²SCAN-D4": 212.9, "ωB97M(2)": 232.8}], "agreement": {"margin": 4.0, "all methods": {"on_each_member's_sign": {"agree": 3, "disagree": 0}, "on_each_pair's_order": {"agree": 3, "disagree": 0}}, "PBE0-D3(BJ) against ωB97M-V": {"on_each_member's_sign": {"agree": 3, "disagree": 0}, "on_each_pair's_order": {"agree": 3, "disagree": 0}, "mean_difference": -1.7, "mean_absolute_difference_as_percent_of_the_mean_size": 1.9, "mean_absolute_difference_in_changes_between_members_as_percent_of_their_mean_size": 14.5}, "r²SCAN-D4 against ωB97M-V": {"on_each_member's_sign": {"agree": 3, "disagree": 0}, "on_each_pair's_order": {"agree": 3, "disagree": 0}, "mean_difference": 7.9, "mean_absolute_difference_as_percent_of_the_mean_size": 3.3, "mean_absolute_difference_in_changes_between_members_as_percent_of_their_mean_size": 4.9}, "ωB97M(2) against ωB97M-V": {"on_each_member's_sign": {"agree": 3, "disagree": 0}, "on_each_pair's_order": {"agree": 3, "disagree": 0}, "mean_difference": 22.8, "mean_absolute_difference_as_percent_of_the_mean_size": 9.4, "mean_absolute_difference_in_changes_between_members_as_percent_of_their_mean_size": 11.0}, "CCSD(T) against ωB97M-V": {"on_each_member's_sign": {"agree": 2, "disagree": 0}, "on_each_pair's_order": {"agree": 1, "disagree": 0}, "mean_difference": 21.7, "mean_absolute_difference_as_percent_of_the_mean_size": 8.3, "mean_absolute_difference_in_changes_between_members_as_percent_of_their_mean_size": 10.8}}}, {"quantity": "the length of the bond that breaks, in Å", "methods_and_checks": ["Relaxed in PBE0-D3(BJ), in the DFT code. On 33 measured gas-phase bond lengths, PBE0-D3(BJ) is off by a mean of 0.009 Å (0.5%), and passes the marks that were set beforehand."], "members": [{"member": "NbF4(NMe2) (Z = F)", "PBE0-D3(BJ)": 1.91}, {"member": "NbCl4(NMe2) (Z = Cl)", "PBE0-D3(BJ)": 1.894}, {"member": "Nb(NMe2)5 (Z = NMe2, dimethylamido)", "PBE0-D3(BJ)": 2.04}]}]}